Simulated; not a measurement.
{"formula": "RuPSe", "space_group": "P2_1/c", "property": "shifts of the vibrations at Γ with pressure", "method": {"name": "harmonic modes at Γ, from force constants by perturbation theory in r²SCAN, in cells with 1% less and more volume, with the shape and atoms relaxed", "program": "The DFT code, with our own scripts for the modes and their slopes", "known_error": "In our tests on 14 insulators without moments, half of 62 measured slopes, all under 10 cm⁻¹ per GPa, were met within 0.4, and nine in ten within 1.1."}, "notes": ["A Grüneisen parameter is −d ln ν/d ln V, and a slope is that times the frequency over the bulk modulus, both at zero pressure and 0 K.", "In our tests, two codes' Grüneisen parameters differed by up to 0.15 for lines above 170 cm⁻¹, and mostly by up to 0.4 for those from 90 to 150, and none under 90 was compared. For a line near 90 cm⁻¹ that pressure softens fast, they were −5.9 and −4.4.", "Polar modes are taken at their transverse frequencies.", "The cell's angles change too, so the axes' changes needn't add up to the volume's."], "caution": "The crystal's structure or ground state is in some doubt; see the notes after the results.", "values": {"highest_mode_slope_cm-1_per_GPa": 3.8, "highest_mode_gruneisen_parameter": 1.6, "least_gruneisen_parameter_of_modes_from_50_cm-1": 0.5, "modes": [{"frequency_cm-1": 138, "symmetry": "Bg", "allowed_in": "Raman", "gruneisen_parameter": 0.6, "slope_cm-1_per_GPa": 0.5, "kinetic_energy_and_motion": "Se 59%, Ru 32%"}, {"frequency_cm-1": 142, "symmetry": "Ag", "allowed_in": "Raman", "gruneisen_parameter": 0.5, "slope_cm-1_per_GPa": 0.5, "kinetic_energy_and_motion": "Se 61%, Ru 27%"}, {"frequency_cm-1": 162, "symmetry": "Au", "allowed_in": "infrared", "gruneisen_parameter": 0.6, "slope_cm-1_per_GPa": 0.6, "kinetic_energy_and_motion": "Se 50%, Ru 44%"}, {"frequency_cm-1": 165, "symmetry": "Bg", "allowed_in": "Raman", "gruneisen_parameter": 0.6, "slope_cm-1_per_GPa": 0.6, "kinetic_energy_and_motion": "Ru 46%, Se 44%"}, {"frequency_cm-1": 165, "symmetry": "Ag", "allowed_in": "Raman", "gruneisen_parameter": 0.7, "slope_cm-1_per_GPa": 0.7, "kinetic_energy_and_motion": "Se 50%, Ru 45%"}, {"frequency_cm-1": 174, "symmetry": "Au", "allowed_in": "infrared", "gruneisen_parameter": 0.98, "slope_cm-1_per_GPa": 1.0, "kinetic_energy_and_motion": "Ru 47%, Se 46%"}, {"frequency_cm-1": 211, "symmetry": "Ag", "allowed_in": "Raman", "gruneisen_parameter": 1.19, "slope_cm-1_per_GPa": 1.5, "kinetic_energy_and_motion": "Se 71%, Ru 21%"}, {"frequency_cm-1": 211, "symmetry": "Au", "allowed_in": "infrared", "gruneisen_parameter": 1.73, "slope_cm-1_per_GPa": 2.2, "kinetic_energy_and_motion": "Ru 50%, Se 46%"}, {"frequency_cm-1": 215, "symmetry": "Bu", "allowed_in": "infrared", "gruneisen_parameter": 0.91, "slope_cm-1_per_GPa": 1.2, "kinetic_energy_and_motion": "Se 53%, Ru 46%"}, {"frequency_cm-1": 218, "symmetry": "Bg", "allowed_in": "Raman", "gruneisen_parameter": 1.16, "slope_cm-1_per_GPa": 1.5, "kinetic_energy_and_motion": "Se 72%, Ru 21%"}, {"frequency_cm-1": 229, "symmetry": "Bu", "allowed_in": "infrared", "gruneisen_parameter": 2.24, "slope_cm-1_per_GPa": 3.1, "kinetic_energy_and_motion": "Ru 56%, Se 39%"}, {"frequency_cm-1": 238, "symmetry": "Ag", "allowed_in": "Raman", "gruneisen_parameter": 1.72, "slope_cm-1_per_GPa": 2.5, "kinetic_energy_and_motion": "Ru 74%, Se 24%"}, {"frequency_cm-1": 240, "symmetry": "Bu", "allowed_in": "infrared", "gruneisen_parameter": 1.24, "slope_cm-1_per_GPa": 1.8, "kinetic_energy_and_motion": "Se 58%, Ru 41%"}, {"frequency_cm-1": 240, "symmetry": "Bg", "allowed_in": "Raman", "gruneisen_parameter": 1.51, "slope_cm-1_per_GPa": 2.2, "kinetic_energy_and_motion": "Ru 66%, Se 27%"}, {"frequency_cm-1": 241, "symmetry": "Au", "allowed_in": "infrared", "gruneisen_parameter": 1.46, "slope_cm-1_per_GPa": 2.1, "kinetic_energy_and_motion": "Ru 54%, Se 43%"}, {"frequency_cm-1": 245, "symmetry": "Ag", "allowed_in": "Raman", "gruneisen_parameter": 1.41, "slope_cm-1_per_GPa": 2.1, "kinetic_energy_and_motion": "Ru 65%, Se 28%"}, {"frequency_cm-1": 254, "symmetry": "Bg", "allowed_in": "Raman", "gruneisen_parameter": 1.6, "slope_cm-1_per_GPa": 2.5, "kinetic_energy_and_motion": "Ru 82%, Se 16%"}, {"frequency_cm-1": 283, "symmetry": "Ag", "allowed_in": "Raman", "gruneisen_parameter": 1.99, "slope_cm-1_per_GPa": 3.4, "kinetic_energy_and_motion": "Se 50%, Ru 50%"}, {"frequency_cm-1": 283, "symmetry": "Bg", "allowed_in": "Raman", "gruneisen_parameter": 2.3, "slope_cm-1_per_GPa": 4.0, "kinetic_energy_and_motion": "Se 49%, Ru 42%"}, {"frequency_cm-1": 298, "symmetry": "Bu", "allowed_in": "infrared", "gruneisen_parameter": 1.6, "slope_cm-1_per_GPa": 2.9, "kinetic_energy_and_motion": "Se 62%, Ru 20%, P 17%"}, {"frequency_cm-1": 307, "symmetry": "Au", "allowed_in": "infrared", "gruneisen_parameter": 1.56, "slope_cm-1_per_GPa": 2.9, "kinetic_energy_and_motion": "Se 50%, P 28%, Ru 23%"}, {"frequency_cm-1": 308, "symmetry": "Ag", "allowed_in": "Raman", "gruneisen_parameter": 1.8, "slope_cm-1_per_GPa": 3.4, "kinetic_energy_and_motion": "P 84%; stretches P–Se"}, {"frequency_cm-1": 310, "symmetry": "Au", "allowed_in": "infrared", "gruneisen_parameter": 1.93, "slope_cm-1_per_GPa": 3.7, "kinetic_energy_and_motion": "P 71%, Se 15%; stretches P–Se and Ru–P"}, {"frequency_cm-1": 315, "symmetry": "Bu", "allowed_in": "infrared", "gruneisen_parameter": 1.86, "slope_cm-1_per_GPa": 3.6, "kinetic_energy_and_motion": "P 69%, Ru 28%; stretches Ru–P"}, {"frequency_cm-1": 332, "symmetry": "Ag", "allowed_in": "Raman", "gruneisen_parameter": 1.93, "slope_cm-1_per_GPa": 3.9, "kinetic_energy_and_motion": "P 91%; stretches Ru–P"}, {"frequency_cm-1": 342, "symmetry": "Au", "allowed_in": "infrared", "gruneisen_parameter": 1.82, "slope_cm-1_per_GPa": 3.8, "kinetic_energy_and_motion": "P 77%, Ru 17%; stretches Ru–P"}, {"frequency_cm-1": 346, "symmetry": "Ag", "allowed_in": "Raman", "gruneisen_parameter": 1.42, "slope_cm-1_per_GPa": 3.0, "kinetic_energy_and_motion": "P 91%; stretches Ru–P"}, {"frequency_cm-1": 346, "symmetry": "Bg", "allowed_in": "Raman", "gruneisen_parameter": 1.46, "slope_cm-1_per_GPa": 3.1, "kinetic_energy_and_motion": "P 90%; stretches Ru–P"}, {"frequency_cm-1": 349, "symmetry": "Bu", "allowed_in": "infrared", "gruneisen_parameter": 1.52, "slope_cm-1_per_GPa": 3.2, "kinetic_energy_and_motion": "P 94%; stretches Ru–P and P–Se"}, {"frequency_cm-1": 349, "symmetry": "Bg", "allowed_in": "Raman", "gruneisen_parameter": 1.6, "slope_cm-1_per_GPa": 3.4, "kinetic_energy_and_motion": "P 81%, Se 16%; stretches P–Se"}, {"frequency_cm-1": 362, "symmetry": "Au", "allowed_in": "infrared", "gruneisen_parameter": 1.44, "slope_cm-1_per_GPa": 3.2, "kinetic_energy_and_motion": "P 90%; stretches Ru–P"}, {"frequency_cm-1": 368, "symmetry": "Bu", "allowed_in": "infrared", "gruneisen_parameter": 1.53, "slope_cm-1_per_GPa": 3.5, "kinetic_energy_and_motion": "P 84%; stretches Ru–P"}, {"frequency_cm-1": 382, "symmetry": "Bg", "allowed_in": "Raman", "gruneisen_parameter": 1.6, "slope_cm-1_per_GPa": 3.8, "kinetic_energy_and_motion": "P 86%; stretches Ru–P"}], "bulk_modulus_GPa": 163, "percent_change_of_axes_for_1_percent_of_volume": {"a": 0.35, "b": 0.29, "c": 0.32}}, "structure": {"cell": {"a": 5.937, "b": 5.948, "c": 6.016, "beta": 112.01}, "sites": [["Ru", "4e", 0.2355, 0.0098, 0.2102], ["P", "4e", 0.3553, 0.1282, 0.6203], ["Se", "4e", 0.1657, 0.6234, 0.308]], "relaxed_in": "r²SCAN", "starting_structure": "a calculated one from the Materials Project"}, "ground_state": {"method": "r²SCAN", "program": "dft", "energy_above_hull_meV_per_atom": 157, "magnetic_order": "none"}, "notes_on_the_results": {"notes": ["A separate calculation of its harmonic spectrum, by frozen waves, found no imaginary mode at its own wavevectors.", "The remaining notes are on the crystal's structure and ground state.", "The crystal lies 157 meV per atom above another structure of this formula, one from our own calculations in space group P2_1/c too but with its atoms arranged differently.", "In r²SCAN, a gap as narrow as this crystal's is often half the real one, or less."]}, "run_times": {"this_property": ["r²SCAN relaxation in a fixed cell, 7 runs (12 atoms, 192 k-points): from 11 s (2 steps) to 29 s (5 steps) on 16 vCPUs, summing to 2.4 min.", "r²SCAN DFPT Γ-point phonons with their ground state, 3 runs (12 atoms, 120 k-points): 21 to 47 s each on 16 vCPUs, summing to 1.8 min.", "Together these used 68 vCPU-minutes."]}}